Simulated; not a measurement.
{"formula": "Sr2MnSnSe5", "space_group": "Cmc2_1", "property": "magnetic ground state among collinear orders", "method": {"name": "r²SCAN+rVV10", "program": "dft", "known_error": "On insulators without a U in our tests, it told rightly whether a magnet has a net moment or is an antiferromagnet in 124 of 135, missed measured ordered moments by 0.4 μB on average, and gave an order to 9 of 22 that really have none. Its competing phases and elements may have used any of our builds. Put on one zero, their energies agreed within 0.13 meV per atom in nine of ten, but about one magnetic run in fifty ended in another state."}, "notes": ["The moments are spins alone, and a site's is that within a sphere whose radius is about 0.4 of its atom's shortest bond.", "The values with spin–orbit coupling rest on a further run, with no atom moved and the spins started along c. All the others leave it out."], "caution": "Some of these results are doubtful; see the notes after them.", "structure": {"cell": {"a": 4.113, "b": 17.933, "c": 12.961}, "sites": [["Sr", "4a", 0, 0.096, 0], ["Sr", "4a", 0, 0.1267, 0.3644], ["Mn", "4a", 0, 0.4375, 0.2294], ["Sn", "4a", 0, 0.2203, 0.6429], ["Se", "4a", 0, 0.0686, 0.619], ["Se", "4a", 0, 0.2701, 0.9977], ["Se", "4a", 0, 0.2987, 0.2863], ["Se", "4a", 0, 0.3658, 0.6744], ["Se", "4a", 0, 0.4977, 0.8952]], "relaxed_in": "r²SCAN+rVV10", "starting_structure": "a calculated one from the Alexandria database"}, "values": {"magnetic_order": "antiferromagnetic", "kind_of_order_is_decided_in_this_method": true, "net_moment_μB_per_formula_unit": 0.0, "site_moments_μB": {"Mn": [4.15, -4.15]}, "with_spin_orbit": {"sizes_of_spin_moments_μB": {"Mn": 4.15}}, "without_it_on_the_same_k_points": {"sizes_of_spin_moments_μB": {"Mn": 4.15}}, "list_of_orders": [{"order": "the ground state's order (spins opposed in all of the Mn–Mn pairs at 4.13 Å, none at 6.84 Å and half at 9.20 Å)", "energy_meV_per_magnetic_atom": -39}, {"order": "spins opposed in all of the Mn–Mn pairs at 4.13 Å, half at 6.84 Å and half at 9.20 Å", "energy_meV_per_magnetic_atom": -37}, {"order": "spins opposed in all of the Mn–Mn pairs at 4.13 Å, all at 6.84 Å and half at 9.20 Å", "energy_meV_per_magnetic_atom": -37}, {"order": "spins opposed in none of the Mn–Mn pairs at 4.13 Å, none at 6.84 Å and all at 9.20 Å", "energy_meV_per_magnetic_atom": -6.3}, {"order": "parallel spins", "energy_meV_per_magnetic_atom": 0}]}, "ground_state": {"method": "r²SCAN+rVV10", "program": "dft", "energy_above_hull_meV_per_atom": 43}, "notes_on_the_results": {"notes": ["By their coarse meshes of k-points, the list's energies can be several meV off.", "The crystal's relaxation moved far from the starting structure.", "Spins are opposed in all of the Mn–Mn pairs at 4.11 Å. The spins form alternating (110) layers, 4.0 Å apart.", "This is the lowest state found from nine collinear starts. The list's distances and energies, per Mn, are from rougher runs with fewer k-points, on the structure relaxed from parallel spins. With the two compared states relaxed and with the full k-points, this state lies 40 meV per Mn below parallel spins. The list leaves out further states, from −4.7 up.", "The ground state's band edges weren't searched for again with spin–orbit coupling, so its gap with that may be too wide.", "Calculated moments can open a gap as narrow as this crystal's in one that is really a metal, as r²SCAN's do in TaSe₂, though a real gap may also be wider."]}}